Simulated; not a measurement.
{"formula": "Sb", "space_group": "R-3m", "property": "dilute substitutional solute", "of": {"solute": "Pt"}, "method": {"name": "r²SCAN+rVV10 supercell, relaxed in a fixed cell and corrected for its strain", "program": "dft", "known_error": "In pure non-magnetic metals, plain r²SCAN missed 22 measured heats of solution by 0.13 eV on average and up to 0.5, 32 changes of volume by 0.6 Å³ and up to 3.8, with transition metals' the worst, and 18 bindings with a vacancy by 0.07 eV and up to 0.2, and all three heats at saturation were 0.3 to 0.7 eV too high."}, "notes": ["One atom of Pt took the place of one of Sb in a supercell of 50 atoms that repeats every 11.3 Å, and the atoms were relaxed in the fixed cell.", "No site between the atoms was calculated. Each relaxation kept its starting symmetry, so a lower form with less would have been missed. Zero-point motion and the entropy of vibrations are left out.", "The values leave out spin–orbit coupling."], "values": {"replaces": "Sb", "heat_of_solution_from_its_element_eV": 0.06, "heat_of_solution_at_saturation_eV": 1.65, "change_of_volume_Å3_per_solute_atom": -27.8}, "structure": {"cell": {"a": 4.327, "c": 11.343}, "sites": [["Sb", "6c", 0, 0, 0.2332]], "relaxed_in": "r²SCAN+rVV10", "starting_structure": "a measured one from the Crystallography Open Database"}, "ground_state": {"method": "r²SCAN+rVV10", "program": "dft", "energy_above_hull_meV_per_atom": 0, "magnetic_order": "none"}, "notes_on_the_results": {"notes": ["Its heat of solution is 0.06 eV, counted from fcc Pt (space group Fm-3m). At saturation the heat is 1.65 eV, with a chemical potential, counted from the element at 0 K, of −1.59 eV for Pt, in equilibrium with solid PtSb₂ from the Materials Project. The higher that is, the less dissolves.", "Relaxing moves the nearest atoms: 6 Sb by 0.34 Å inwards on average. By the cell's stress and the host's bulk modulus, each atom of Pt would shrink the crystal by 27.8 Å³, or 91% of a mean atom's volume. For the fixed cell's strain, 0.06 eV has been taken off its energy there. For so large a misfit, larger cells changed the heats by up to 0.2 eV in our tests. The Pt has next to no moment."]}, "run_times": {"this_property": ["Choice of a supercell: 4 s on 16 vCPUs (Intel Xeon).", "r²SCAN+rVV10 single point, 3 runs (2 atoms, 3,125 k-points): 6 to 8 s each on 4 vCPUs (Intel Xeon), summing to 21 s.", "r²SCAN+rVV10 single point, 2 runs (50 atoms): 69 s (3×3×3 k-mesh, spin-polarised) and 79 s (5×5×5 k-mesh) on 16 vCPUs (AMD EPYC).", "r²SCAN+rVV10 relaxation in a fixed cell, 2 runs (50 atoms, 3×3×3 k-mesh): 80 s (7 steps) and 86 s (5 steps) on 16 vCPUs (AMD EPYC).", "Together these used 86 vCPU-minutes.", "Its runs, timed or not, include those on the perfect crystal, but not any shared ones behind its elements' energies and its competing phases."]}}